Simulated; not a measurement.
{"formula": "LaMgRh2Ga2", "space_group": "P-3m1", "property": "plasma frequency and Fermi velocity", "method": {"name": "r²SCAN", "program": "The DFT code and BoltzTraP2 26.3.1", "known_error": "In our tests on 28 metals, its plasma frequencies missed the measured ones by 13% in the median and were mostly too high, most of all in the magnets Fe and FeSn, at 1.7 and 2.6 times the measured."}, "notes": ["BoltzTraP2 interpolated the bands from 523 irreducible k-points. The sums over the Fermi surface are at 300 K, without spin–orbit coupling. The plasma frequency is Drude's, unscreened. All electrons are taken to have one mean free path λ, which isn't calculated. Correlations that make electrons heavier are left out."], "structure": {"cell": {"a": 4.331, "c": 7.032}, "sites": [["La", "1a", 0, 0, 0], ["Mg", "1b", 0, 0, 0.5], ["Rh", "2d", "1/3", "2/3", 0.3458], ["Ga", "2d", "1/3", "2/3", 0.7075]], "relaxed_in": "r²SCAN", "starting_structure": "a calculated one from the Alexandria database"}, "values": {"plasma_frequency_eV": 3.82, "rms_fermi_velocity_1e5_m_per_s": 5.33, "resistivity_times_mean_free_path_1e-16_ohm_m2": 19.3, "lowest_plasma_frequency_eV": 2.5, "highest_plasma_frequency_eV": 4.33, "resistivity_times_mean_free_path_along_best_axis_1e-16_ohm_m2": 15.8, "resistivity_times_mean_free_path_along_worst_axis_1e-16_ohm_m2": 34.3}, "ground_state": {"method": "r²SCAN", "program": "dft", "energy_above_hull_meV_per_atom": 1, "magnetic_order": "none"}, "notes_on_the_results": {"notes": ["The plasma frequency is 4.33 eV in the ab plane and 2.50 along c, with a root mean square of 3.82. On their own k-mesh, these sums have 0.37 states per eV and atom at the Fermi level.", "The resistivity times λ is 15.8 × 10⁻¹⁶ Ω m² in the ab plane and 34.3 along c, with a harmonic mean of 19.3."]}, "run_times": {"this_property": ["r²SCAN single point with band energies, 2 runs (6 atoms, 450 k-points): 17 s (bands at 82 k-points) and 25 s (bands at 238 k-points) on 4 vCPUs (AMD EPYC).", "r²SCAN single point with band energies, 3 runs (6 atoms, 450 k-points): from 9 s (bands at 320 k-points) to 16 s (bands at 523 k-points) on 16 vCPUs (AMD EPYC), summing to 40 s.", "BoltzTraP2, band interpolation and Boltzmann transport, 3 runs (6 atoms, 4 bands): from 4 s (82 irreducible k-points) to 5 s (523 irreducible k-points) on 4 vCPUs (AMD EPYC), summing to 14 s.", "Together these used 14 vCPU-minutes."]}}